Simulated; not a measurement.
{"formula": "Sc3Ru4In", "space_group": "R-3m", "property": "relaxed structure and formation energy", "method": {"name": "r²SCAN", "program": "dft", "known_error": "On alloys and other crystals with few anions or none in our tests, it missed measured formation enthalpies by 0.05 eV per atom and volumes by 1.5% on average. Its competing phases and elements may have used any of our builds. Put on one zero, their energies agreed within 0.13 meV per atom in nine of ten, but about one magnetic run in fifty ended in another state."}, "notes": ["A learned potential took the relaxation's first steps, and DFT finished it. No distortion of lower symmetry was looked for, except any that an order of spins or orbitals brings, so the crystal may be unstable against one.", "The hull is built from a list of measured and predicted phases of these elements, in the same method. Most of those were relaxed by a learned potential and then loosely by DFT, which in a few left the potential's cell as it was.", "In our tests the cohesive energies of 22 transition metals missed by 0.4 eV per atom on average, and a compound carries its elements' errors in proportion.", "The states at the Fermi level are averaged over about 0.1 eV.", "A label such as Sc1 counts that element's sites, in the structure's order.", "The formation energy is relative to hcp Sc (ferromagnetic in r²SCAN, unlike the real metal; the moments lower that metal by about 40 meV per Sc atom), hcp Ru and tetragonal In.", "Our list of phases has no other structure of this formula, so none was compared."], "values": {"formation_energy_eV_per_atom": -0.452, "energy_above_hull_meV_per_atom": 36, "cohesive_energy_eV_per_atom": 5.41, "band_gap_eV": 0.0, "states_at_fermi_level_per_eV_per_atom": 0.74, "unenhanced_sommerfeld_coefficient_mJ_per_K2_per_mol_of_atoms": 1.75, "density_g_per_cm3": 8.32, "volume_Å3_per_atom": 16.32, "magnetic_order": "none", "dimensions_of_bonding": 3, "is_polar": false, "nearest_neighbours_Å": {"Sc–Ru": 2.74, "Ru–In": 2.76}, "neighbours": {"Sc1": "8 Ru (2 at 2.74 and 6 at 2.77 Å) and 6 Sc at 3.21 Å", "Sc2": "8 Ru (4 at 2.75, 3 at 2.78 and 1 at 2.80 Å), 3 In at 3.18 Å and 3 Sc at 3.21 Å", "Ru1": "5 Sc (1 at 2.74 and 4 at 2.75 Å), 3 In at 2.78 Å and 6 Ru (3 at 3.18 and 3 at 3.22 Å)", "Ru2": "1 In at 2.76 Å, 7 Sc (3 at 2.77, 3 at 2.78 and 1 at 2.80 Å) and 6 Ru (3 at 3.18 and 3 at 3.20 Å)", "In": "8 Ru (2 at 2.76 and 6 at 2.78 Å) and 6 Sc at 3.18 Å"}, "lowest_mixture_of_other_formulas": [{"formula": "ScRu2", "space_group": "P6_3/mmc", "share_of_atoms": 0.519, "formation_energy_eV_per_atom": -0.404, "structure_is_from": "the Materials Project"}, {"formula": "Sc3Ru2In", "space_group": "P4/mmm", "share_of_atoms": 0.404, "formation_energy_eV_per_atom": -0.643, "structure_is_from": "OQMD"}, {"formula": "RuIn3", "space_group": "P4_2/mnm", "share_of_atoms": 0.077, "formation_energy_eV_per_atom": -0.243, "structure_is_from": "the Materials Project"}], "energy_above_that_mixture_meV_per_atom": 36}, "structure": {"cell": {"a": 4.524, "c": 22.093}, "sites": [["Sc", "3a", 0, 0, 0], ["Sc", "6c", 0, 0, 0.2486], ["Ru", "6c", 0, 0, 0.1242], ["Ru", "6c", 0, 0, 0.3752], ["In", "3b", 0, 0, 0.5]], "relaxed_in": "r²SCAN", "before_relaxation": {"source": "a calculated one from the Alexandria database", "space_group": "R-3m", "cell": {"a": 4.55, "c": 22.241}, "sites": [["Sc", "3a", 0, 0, 0], ["Sc", "6c", 0, 0, 0.2486], ["Ru", "6c", 0, 0, 0.1239], ["Ru", "6c", 0, 0, 0.3748], ["In", "3b", 0, 0, 0.5]]}}, "notes_on_the_results": {"notes": ["No lower state came from starting with parallel or opposed spins."]}, "run_times": {"relaxation_and_ground_state": ["The learned potential PET-MAD, first guess at the structure, which DFT may not use (8 atoms): 12 s on 4 vCPUs (AMD EPYC).", "r²SCAN single point, 11 runs: from 8 s (8 atoms, 256 k-points, light settings) to 24 s (16 atoms, 128 k-points, spin-polarised, light settings) on 4 vCPUs (AMD EPYC), summing to 2.7 min.", "r²SCAN relaxation (8 atoms, 256 k-points, 5 steps): 17 s on 4 vCPUs (AMD EPYC).", "r²SCAN single point with band energies (8 atoms, 392 k-points, bands at 180 k-points): 9 s on 16 vCPUs (AMD EPYC).", "Together these used 15 vCPU-minutes."]}}